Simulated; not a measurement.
{"formula": "Ca4InGe4", "space_group": "C2/c", "property": "electric field gradients and quadrupole couplings", "method": {"name": "r²SCAN", "program": "dft", "known_error": "In our tests on 74 crystals, 83 quadrupole couplings of various elements lay typically 10% from the measured ones, and within 25% four times in five, though small ones can be far off."}, "notes": ["The gradients are for atoms at rest. Vzz is the tensor's principal value of largest size. A coupling is the size of eQVzz/h, for the isotope's tabulated quadrupole moment Q (Stone, IAEA, INDC(NDS)-0833, 2021). A site's number counts its element's sites in the structure's order.", "Spin–orbit coupling is left out, which can move the gradients at and beside In. In our tests it moved some heavy elements' by next to nothing, and Bi's in Bi₂Se₃ by over half."], "caution": "Some of these results are doubtful; see the notes after them.", "structure": {"cell": {"a": 18.486, "b": 5.81, "c": 8.32, "beta": 99.4}, "sites": [["Ca", "8f", 0.0777, 0.1417, 0.124], ["Ca", "8f", 0.1941, 0.3691, 0.7993], ["In", "4e", 0, 0.6543, 0.25], ["Ge", "8f", 0.0843, 0.3609, 0.4776], ["Ge", "8f", 0.1947, 0.1259, 0.4415]], "relaxed_in": "r²SCAN", "starting_structure": "a calculated one from the Materials Cloud three-dimensional crystals database, as copied in the data set Massive Atomic Diversity"}, "values": {"sites": {"Ca1": {"Vzz_1e21_V_per_m2": 0.63, "asymmetry": 0.85, "isotope": "43Ca", "quadrupole_coupling_size_MHz": 0.62, "highest_NQR_line_MHz": 0.122}, "Ca2": {"Vzz_1e21_V_per_m2": 0.89, "asymmetry": 0.95, "isotope": "43Ca", "quadrupole_coupling_size_MHz": 0.875, "highest_NQR_line_MHz": 0.169}, "In": {"Vzz_1e21_V_per_m2": -6.32, "asymmetry": 0.69, "Vzz_axis": "along b", "isotope": "115In", "quadrupole_coupling_size_MHz": 118, "highest_NQR_line_MHz": 18.9}, "Ge1": {"Vzz_1e21_V_per_m2": -11.8, "asymmetry": 0.33, "isotope": "73Ge", "quadrupole_coupling_size_MHz": 55.7, "highest_NQR_line_MHz": 9.2}, "Ge2": {"Vzz_1e21_V_per_m2": 8.04, "asymmetry": 0.95, "isotope": "73Ge", "quadrupole_coupling_size_MHz": 38.1, "highest_NQR_line_MHz": 5.86}}}, "ground_state": {"method": "r²SCAN", "program": "dft", "energy_above_hull_meV_per_atom": 5, "magnetic_order": "none"}, "notes_on_the_results": {"notes": ["By Löwdin's projections, In's p orbital along the axis of Vzz holds 0.83 electrons, and the two across it 0.66 each on average. These counts move charge from anions to cations, so they compare only between sites with like neighbours, and to about 0.03 electron. In our tests an imbalance of under 0.2 electron followed the gradient poorly.", "At Ca1, Ca2, Ge1 and Ge2, a coarser mesh of k-points may change the gradient by up to a quarter, or by 0.04 × 10²¹ V/m² where it is small.", "Where the asymmetry is near 1, Vzz's sign and axis say little."]}, "run_times": {"this_property": ["r²SCAN single point with electric field gradients, 2 runs (18 atoms): 21 s (225 k-points) and 34 s (540 k-points) on 16 vCPUs (AMD EPYC).", "r²SCAN single point (18 atoms, 225 k-points): 33 s on 16 vCPUs (AMD EPYC).", "Together these used 23 vCPU-minutes."]}}